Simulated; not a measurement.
{"formula": "La2SnO2", "space_group": "I4/mmm", "property": "Mössbauer parameters", "of": {"nucleus": "119Sn"}, "method": {"name": "r²SCAN", "program": "dft", "known_error": "In our tests its isomer shifts missed 27 measured ones by 0.12 mm/s on average, and its splittings were typically a quarter off, and too large for tin(II)."}, "notes": ["The parameters are for atoms at rest. Velocities are for the γ ray of 23.87 keV. The splitting has the sign of eQVzz, for the excited level's tabulated quadrupole moment Q of −132 mb (Stone, IAEA, INDC(NDS)-0833, 2021).", "The isomer shift is against CaSnO₃ or SnO₂, from the density at the nucleus by a straight line that is fitted to the measured shifts of 27 sites. How well it ranks similar crystals hasn't been tested.", "Spin–orbit coupling is left out, which can move the gradients at and beside Sn. In our tests it moved some heavy elements' by next to nothing, and Bi's in Bi₂Se₃ by over half."], "values": {"sites": {"Sn": {"isomer_shift_mm_per_s": 2.29, "quadrupole_splitting_mm_per_s": 3.63, "Vzz_1e21_V_per_m2": -43.7, "asymmetry": 0, "Vzz_axis": "along c"}}}, "structure": {"cell": {"a": 4.011, "c": 14.88}, "sites": [["La", "4e", 0, 0, 0.3334], ["Sn", "2a", 0, 0, 0], ["O", "4d", 0, 0.5, 0.25]], "relaxed_in": "r²SCAN", "starting_structure": "a calculated one from the Alexandria database"}, "ground_state": {"method": "r²SCAN", "program": "dft", "energy_above_hull_meV_per_atom": 0, "magnetic_order": "none"}, "notes_on_the_results": {"notes": ["By Löwdin's projections, Sn's valence shell holds 1.62 s and 2.97 p electrons, of which the p orbital along the axis of Vzz holds 1.35 electrons, and the two across it 0.81 each on average. These counts move charge from anions to cations, so they compare only between sites with like neighbours, and to about 0.03 electron. In our tests such counts followed large changes of a gradient, but not always those of about 10%. In a few test crystals an s electron was worth about +3.6 mm/s of shift, and a p electron −0.4."]}, "run_times": {"this_property": ["r²SCAN single point with electric field gradients, 2 runs (5 atoms): 13 s (1,728 k-points) and 19 s (3,200 k-points) on 4 vCPUs (AMD EPYC).", "r²SCAN single point (5 atoms, 800 k-points): 9 s on 4 vCPUs (AMD EPYC).", "Together these used 2.7 vCPU-minutes."]}}